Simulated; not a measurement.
{"property": "capture of carriers at a defect's level", "host": "silicon", "formula": "Si", "space_group": "Fd-3m", "defect": "an interstitial Pt", "symbol": "Pt_i", "level": "(+1/0)", "series": ["Capture at the levels of Pt_i in silicon", "Capture at the (+1/0) level of Pt_i in silicon, alone and with a neighbouring defect", "Capture at the (+1/0) level of interstitials in silicon", "Capture at the (+1/0) level of interstitial Pt, in several hosts"], "method": "Every value is calculated by DFT, and not measured, in our plane-wave PAW DFT code. Each is under its method's name: the screened hybrid HSE06; DD-r²SCAN, which is r²SCAN with a share of 1/ε∞ = 0.089 of unscreened exact exchange; the middle-range hybrid HISS; or plain r²SCAN, whose gap is too narrow. The cell has 216 sites, on r²SCAN's lattice, with a shifted 2×2×2 k-mesh and smooth cutoffs centred on 330 eV (HSE06 and HISS) and 570 eV (DD-r²SCAN and r²SCAN). Each charge's start came from a search of many sites, shapes and spins in r²SCAN and HSE06. HSE06 relaxed those starts. To find two states that a downhill path joins, one charge's structure is then given the other charge and relaxed. Each method relaxed both states at those spins, and followed each along the line through the minima, with closed shells kept unpolarised. Lower electronic states were searched for at both minima's structures, and not at the other points. The points take a looser SCF tolerance than the default, which moved a test's energy by under 0.2 meV. Where the carrier leaves its orbital on the defect, the difference of the two curves is extended as a straight line. Levels have Kumagai and Oba's correction (Phys. Rev. B 89, 195205), and count from that method's own band edges. Cross-sections follow Alkauskas, Yan and Van de Walle (Phys. Rev. B 90, 075202), on each method's anharmonic curves. All take HSE06's electron–phonon coupling with the bands within 26 meV of the edge, uncorrected for the cell's charge, and a point charge's Sommerfeld factor at HSE06's harmonic mean mass. That analysis is by our own code. There is no spin–orbit coupling, dispersion term, vibrational entropy or narrowing of the gap by vibrations.", "lab_check": {"result": "This kind missed most of the marks that were set before it was compared with measurements. Only its levels passed. The figures are HSE06's, mostly for Si, Ge and GaN, and no gate oxide or silicon nitride was checked.", "levels": "Passed in HSE06 and DD-r²SCAN, and missed in the other two. 55 of 57 were found, and missed by 0.13 eV on average (10% of the gap), and by up to 0.67. DD-r²SCAN's missed by 0.13, HISS's by 0.18 and r²SCAN's by 0.28. Differences within a host missed by 0.14 eV, which is 90% of their mean size, though those over 0.2 eV had the right sign in 93% of pairs. The only three in oxides (Ga₂O₃ and ZnO) were all about 0.4 eV too shallow (34 to 71% of their depth). HSE06's gaps of GaN and AlN are 8% too narrow, and the other hybrids' 5 to 16% too wide. Oxides' gaps may be further off.", "relaxation_energies": "Missed. 20 were too large by 0.17 eV on average (53% of the measured mean), as an offset and not a factor, and the other hybrids' were larger still. In GaN about 0.07 eV of that comes from how the measured ones are defined. Changes within a host were good to 28%, and those over 0.1 eV had the right sign in 96% of pairs. Ten phonon energies were 37% too low, largely as they leave out the ions beyond the cell.", "light": "Missed. All 16 energies were too low, by 0.45 eV on average (17%; DD-r²SCAN's missed by 12% and HISS's by 11%) and by up to 1.3 in ZnO, though changes over 0.2 eV within a host all had the right sign. Ten widths in GaN were within 11% on average, but their order was unreliable.", "cross_sections": "Missed badly. 30 of 44 got a value. The 16 that release under three times their relaxation energy were off by a median factor of 10, and by up to 10⁵. The other 14 were off by a median factor of about 6,000, and by up to 10¹⁰ or more, nearly all too low, as were all 7 at attractive centres.", "barriers": "Missed. The cross-sections' own had a value for only 11, which missed by 0.02 eV on average, or as much as their size. Of the 16 classical barriers on the curves, 8 were under 0.1 eV, and the rest were 0.12 to 2.3 eV. So a high barrier or a small cross-section here doesn't show that the real capture is slow."}, "known_error": "A random sample, of 69 levels of 25 defects, was repeated in HSE06 in a cell about twice as large, at one k-point. In gaps over 2 eV the levels moved by 0.3% of the gap on average, the relaxation energies by 1.5% of their mean and the barriers by 5% of theirs. In narrower gaps those were 1.3%, 7% and 27%, the last mostly in a few cases. Cross-sections typically moved under twofold, but at worst by over 10⁵ (in Ge). By the later, fuller set of those repeats, about one in nine distances between the minima, and one in seven Huang–Rhys factors, moved by 10% or more. Searching 26 crossings in all coordinates changed their barriers by about 20% of their mean, and lowered 5 by over 0.1 eV. In a small cell, VASP's HSE06 repeated 172 sums of the two relaxation energies to 0.3% of their mean in the wider gaps, and to 0.5% in the narrower. In one more it ended in another electronic state, and was 55% higher. A barrier that rests on an extended curve is rough. Searching 47 defects again, with three times the random moves, found a state that was over 0.1 eV lower at 5 of their 154 stable charges (3%), all in oxides.", "definitions": "Q is the mass-weighted distance along the straight line from the higher charge's minimum (x = 0) to the lower's (x = 1). A charge's relaxation energy is its energy at the other's structure above its own minimum. Its phonon energy is from the cell's curvature along Q about that minimum, and its Huang–Rhys factor counts the phonons in its relaxation. A barrier on the curves is the least classical energy at which the two states meet, with the carrier at its band's edge. Tunnelling or a crossing off the line can make a real activation energy far lower, and a repulsive centre's field adds to it. Marcus's is (released − λ)²/4λ, for the mean relaxation energy λ, where the two are within twofold. A capture is inverted if it releases more than the final charge's relaxation energy. Light's energies are vertical ones, between the level and that band's edge. They're given where they lie in the gap and both charges keep the carrier on the defect, and don't show that it glows. A width is at half height, for a Gaussian. It takes one vibration along the line for all those in the cell, and so is narrower than they would give wherever soft and stiff ones both take part. A cross-section is for direct capture by many phonons alone, into one final structure, and is the coefficient over √(3kT/m), with the density-of-states mass. It leaves out capture through excited or hydrogen-like states, other vibrations, Auger capture and light, so a real one can be far larger. The carrier is taken to be in its band, though many oxides trap holes by themselves. A host's atom between the sites, with an empty site beside it, has sometimes just swung aside by about 1 Å, with its bonds whole. A small v is a vacancy.", "notes_with_values_in_HSE06_unless_they_name_another_method": ["Some of these results are doubtful; see the notes after them."], "band_gap_eV": {"HSE06": 1.14, "DD-r²SCAN": 1.15, "HISS": 1.42, "r²SCAN": 0.77}, "level_above_valence_band_eV": {"HSE06": 0.03, "DD-r²SCAN": 0.04, "HISS": 0.16, "r²SCAN": -0.07}, "distance_between_the_minima_u½Å": {"HSE06": 1.2, "DD-r²SCAN": 1.09, "HISS": 2.15, "r²SCAN": 0.62}, "longest_move_of_an_atom_Å": {"HSE06": 0.08, "DD-r²SCAN": 0.08, "HISS": 0.15, "r²SCAN": 0.04}, "states": [{"charge": 1, "net_spin_μB": 1, "structure_in_HSE06": "One Pt lies between the sites, with 6 Si at 2.38 to 2.42 Å.", "relaxation_is_a_rough_one_from_an_extended_curve_in": "HSE06 and DD-r²SCAN", "relaxation_energy_eV": {"HSE06": 0.1, "DD-r²SCAN": 0.08, "HISS": 0.14, "r²SCAN": 0.02}, "phonon_energy_meV": {"HSE06": 25, "DD-r²SCAN": 24, "HISS": 18, "r²SCAN": 19}, "Huang_Rhys_factor": {"HSE06": 3.8, "DD-r²SCAN": 3.1, "HISS": 7.9, "r²SCAN": 0.79}}, {"charge": 0, "net_spin_μB": 0, "structure_in_HSE06": "One Pt lies between the sites, with 6 Si at 2.40 Å.", "relaxation_energy_eV": {"HSE06": 0.11, "DD-r²SCAN": 0.09, "HISS": 0.17, "r²SCAN": 0.03}, "phonon_energy_meV": {"HSE06": 24, "DD-r²SCAN": 25, "HISS": 18, "r²SCAN": 26}, "Huang_Rhys_factor": {"HSE06": 4.4, "DD-r²SCAN": 3.7, "HISS": 9.5, "r²SCAN": 1.2}}], "electron_capture": {"reaction": "Pt_i(+1) + e⁻ → Pt_i(0)", "centre": "attractive", "energy_released_eV": {"HSE06": 1.11, "DD-r²SCAN": 1.11, "HISS": 1.26, "r²SCAN": 0.85}, "barrier_rests_on_an_extended_curve_in": "r²SCAN", "barrier_on_the_curves_eV": {"HSE06": "over 2.5", "DD-r²SCAN": "over 2.5", "HISS": "over 2.5", "r²SCAN": "over 2.5"}, "Marcus's_barrier_eV": {"HSE06": 2.49, "DD-r²SCAN": "over 2.5", "HISS": 1.97}, "emitted_light_eV": {"HSE06": 1.0, "DD-r²SCAN": 1.02, "HISS": 1.09}, "its_width_at_0_K_eV": {"HSE06": 0.13, "DD-r²SCAN": 0.12, "HISS": 0.13}, "absorbed_light_that_frees_the_carrier_eV": {"HISS": 1.4}, "doubts_on_the_cross_section": "In HSE06 the capture releases over three times its relaxation energy, where one vibration gives far too little, and other routes usually take over. An attractive centre often captures much faster through its hydrogen-like states.", "direct_multiphonon_cross_section_at_300_K_cm²": {"HSE06": "under 1e-24", "DD-r²SCAN": "under 1e-24", "HISS": "under 1e-24", "r²SCAN": "under 1e-24"}, "in_HSE06": {"coupling_eV_per_u½Å": 0.0039, "coupling_taken_at": "Pt_i(+1)", "Sommerfeld_factor_at_300_K": 7.4}}, "hole_capture": {"reaction": "Pt_i(0) + h⁺ → Pt_i(+1)", "centre": "neutral", "energy_released_eV": {"HSE06": 0.03, "DD-r²SCAN": 0.04, "HISS": 0.16, "r²SCAN": -0.07}, "barrier_rests_on_an_extended_curve_in": "HSE06, DD-r²SCAN, HISS and r²SCAN", "barrier_on_the_curves_eV": {"HSE06": 0.01, "DD-r²SCAN": 0.01, "HISS": 0.0, "r²SCAN": 0.08}, "Marcus's_barrier_eV": {"HSE06": 0.01, "DD-r²SCAN": 0.01, "HISS": 0.0}, "absorbed_light_that_frees_the_carrier_eV": {"HSE06": 0.14, "DD-r²SCAN": 0.13, "HISS": 0.33}, "doubts_on_the_cross_section": "A value over 7.5e-14 cm² passes what s-wave scattering allows at 300 K, so it only shows that the capture is very fast.", "direct_multiphonon_cross_section_at_300_K_cm²": {"HSE06": 2.1e-14, "DD-r²SCAN": 3e-14, "HISS": 2.6e-13, "r²SCAN": 4.9e-16}, "its_range_among_the_hybrids_in_decades": 1.1, "in_HSE06": {"coupling_eV_per_u½Å": 0.056, "coupling_taken_at": "Pt_i(+1)", "Sommerfeld_factor_at_300_K": 1.0, "coefficient_at_300_K_cm³_per_s": 3.2e-07, "cross_section_cm²": {"150 K": 3.1e-14, "450 K": 1.6e-14}, "its_activation_energy_near_300_K_eV": -0.02}}, "agreement_between_methods": {"the_level_lies": {"in the gap's lower half": "HSE06, DD-r²SCAN and HISS", "outside the gap": "r²SCAN"}, "the_lower_barrier_on_the_curves_is": {"the hole's": "HSE06, DD-r²SCAN, HISS and r²SCAN"}, "the_electron's_capture_is": {"inverted": "HSE06, DD-r²SCAN, HISS and r²SCAN"}, "the_hole's_capture_is": {"not inverted": "HSE06, DD-r²SCAN and r²SCAN", "inverted": "HISS"}, "range_of_λ_among_the_hybrids_as_percent_of_its_mean": 63}, "atoms_in_HSE06": {"orbital_that_takes_the_carrier": "By Löwdin's projections at x = 0.5 and one k-point, which can make like atoms differ, it has 11% on Si1 (mostly p), 11% on Si2 (mostly p), 9% on Pt1 (mostly d), 6% on Si3 (mostly p) and 6% on Si4 (mostly p), and 18% on the half of the atoms that is furthest from the defect.", "bonds_and_near_distances_that_change_most_Å_from_+1_to_0": ["Si6–Si3 2.418 → 2.511", "Si4–Si5 2.418 → 2.509", "Si1–Si3 2.594 → 2.511", "Si4–Si2 2.591 → 2.510", "Si5–Si1 2.585 → 2.509", "Si2–Si6 2.584 → 2.511"], "columns": "atom | place at x = 0, in Å from the defect's middle | move to x = 1, in Å | moments at x = 0 and 1, in μB", "nearest_atoms": ["Pt1 | 0.00 0.00 0.00 | 0.00 0.00 0.00 | 0.11 0.00", "Si1 | 0.69 0.69 -2.18 | 0.03 0.04 0.00 | 0.12 0.00", "Si2 | -0.69 -0.69 2.18 | -0.03 -0.04 0.00 | 0.12 0.00", "Si3 | -0.77 2.20 -0.66 | 0.05 -0.03 -0.06 | 0.04 0.00", "Si4 | 0.77 -2.20 0.66 | -0.04 0.03 0.06 | 0.04 0.00", "Si5 | 2.20 -0.77 -0.66 | -0.03 0.04 -0.06 | 0.03 0.00", "Si6 | -2.20 0.77 0.66 | 0.03 -0.04 0.06 | 0.03 0.00"]}, "curves_in_HSE06": {"columns": "x | Q in u½Å | the cell's energy in eV above its own minimum, of Pt_i(+1) | of Pt_i(0). Brackets mark a point that the curve leaves out, as one charge's electrons are changing their state there or before it, and a dash one that wasn't obtained.", "points": ["-4.16 | -4.98 | 2.612 | 3.605", "-3.15 | -3.77 | 1.417 | 2.226", "-2.17 | -2.59 | 0.627 | 1.230", "-1.19 | -1.42 | 0.173 | 0.554", "0.00 | 0.00 | 0.000 | 0.108", "0.25 | 0.30 | 0.006 | 0.060", "0.50 | 0.60 | 0.024 | 0.026", "0.75 | 0.90 | (0.050) | 0.007", "1.00 | 1.20 | (0.075) | 0.000", "2.16 | 2.59 | (0.172) | 0.133", "3.47 | 4.16 | (0.649) | 0.614", "4.67 | 5.59 | – | 1.456", "5.73 | 6.85 | – | 2.658"]}, "host_crystal": {"primitive_cell_Å": ["0.0000 2.7221 -2.7221", "-2.7221 -2.7221 0.0000", "0.0000 2.7221 2.7221"], "supercell_matrix": [[-3, -6, -3], [-3, 0, 3], [-3, 0, -3]], "nearest_image_Å": 16.3, "means_over_directions_in_HSE06": {"optical_permittivity": 11.22, "static_permittivity": 11.2}, "masses_of_one_band_and_valley_in_HSE06": {"electron": {"density_of_states": 0.32, "harmonic_mean": 0.26}, "hole": {"density_of_states": 0.57, "harmonic_mean": 0.22}}}, "notes_on_the_results": {"notes_with_values_in_HSE06_unless_they_name_another_method": ["In r²SCAN the level lies outside the gap, so one of the two charges would give up its carrier to a band.", "In r²SCAN the carrier's orbital reaches across much of the cell, so its values may depend on the cell's size."]}, "run_times": ["HSE06 relaxation and search for lower electronic states in our DFT code, 3 runs (217 atoms): 32 to 47 s each on one H100.", "HSE06 in our DFT code: both charges' relaxations, the points of both curves, and the searches for lower electronic states (217 atoms): 372 s on one H100.", "HSE06 relaxation of the perfect supercell, and band edges in the primitive cell, in our DFT code (216 atoms): 14 s on one H100.", "HSE06 electron–phonon couplings with the band edges in our DFT code (217 atoms): 224 s on one H100.", "DD-r²SCAN in our DFT code: both charges' relaxations, the points of both curves, and the searches for lower electronic states (217 atoms): 1,085 s on one H100.", "DD-r²SCAN relaxation of the perfect supercell, and band edges in the primitive cell, in our DFT code (216 atoms): 26 s on one H200.", "HISS in our DFT code: both charges' relaxations, the points of both curves, and the searches for lower electronic states (217 atoms): 356 s on one H100.", "HISS relaxation of the perfect supercell, and band edges in the primitive cell, in our DFT code (216 atoms): 37 s on one H200.", "r²SCAN in our DFT code: both charges' relaxations, the points of both curves, and the searches for lower electronic states (217 atoms): 9,611 s on 32 vCPUs (Intel Xeon).", "r²SCAN relaxation of the perfect supercell, and band edges in the primitive cell, in our DFT code (216 atoms): 57 s on 32 vCPUs (AMD EPYC)."]}